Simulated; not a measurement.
{"formula": "C10H18BF3NO3PS", "space_group": "P-1", "property": "effective masses", "method": {"name": "r²SCAN+rVV10 without spin–orbit coupling or phonons, as the bare bands' conductivity masses, averaged over each edge's carriers at 300 K", "program": "The DFT code and BoltzTraP2 26.3.1"}, "notes": ["A carrier's mass is the harmonic mean over directions.", "The distance to the next band is the least at one k-point, among the states within 0.1 eV of the edge.", "A density-of-states mass gives the effective density of states at 300 K, and can lie under the conductivity mass where a band isn't parabolic.", "Values are capped at 50 mₑ. A heavier mass is only rough, and the interpolation's noise can make it far too light.", "Coordinates of k are in the reciprocal axes of the conventional cell.", "The remaining notes are on the crystal's structure and ground state.", "In a crystal of molecules, the gap in r²SCAN+rVV10 was typically 35 to 45% narrower than by G₀W₀ in our tests."], "values": {"electron_mass_mₑ": 18, "electron_masses_by_direction_mₑ": {"at 13° from the normal to the bc plane": 9.9, "at 4° from [011]": 19, "at 15° from [1−11]": "over 50"}, "electron_density_of_states_mass_mₑ": 9.7, "effective_density_of_conduction_states_at_300_K_per_cm3": 7.6e+20, "conduction_bottom_at": "zone-boundary point k = (0, 0, 0.5)", "distance_to_the_next_conduction_band_eV": 0.01, "hole_mass_mₑ": "over 50", "hole_masses_by_direction_mₑ": {"at 6° from a": "over 50", "at 10° from [011]": "over 50", "at 15° from [01−1]": "over 50"}, "hole_density_of_states_mass_mₑ": 16, "effective_density_of_valence_states_at_300_K_per_cm3": 1.6e+21, "valence_top_at": "zone-boundary point k = (0.5, 0, −0.5)", "distance_to_the_next_valence_band_eV": 0.41}, "structure": {"cell": {"a": 8.01, "b": 8.661, "c": 11.388, "alpha": 107.71, "beta": 105.78, "gamma": 90.49}, "sites": [["C", "2i", 0.016, 0.3346, 0.1163], ["C", "2i", 0.1334, 0.8806, 0.3678], ["C", "2i", 0.1384, 0.047, 0.4152], ["C", "2i", 0.2217, 0.7917, 0.4463], ["C", "2i", 0.2155, 0.3096, 0.5756], ["C", "2i", 0.3186, 0.8697, 0.572], ["C", "2i", 0.3098, 0.2399, 0.9047], ["C", "2i", 0.3415, 0.3963, 0.5329], ["C", "2i", 0.4086, 0.6591, 0.1718], ["C", "2i", 0.4235, 0.9781, 0.1384], ["H", "2i", 0.0565, 0.8194, 0.2694], ["H", "2i", 0.0668, 0.1165, 0.3568], ["H", "2i", 0.0827, 0.3307, 0.5323], ["H", "2i", 0.2088, 0.6594, 0.4062], ["H", "2i", 0.2189, 0.141, 0.8971], ["H", "2i", 0.2396, 0.3566, 0.6796], ["H", "2i", 0.2403, 0.3378, 0.8783], ["H", "2i", 0.3113, 0.3542, 0.4281], ["H", "2i", 0.328, 0.5265, 0.5643], ["H", "2i", 0.3182, 0.6914, 0.2294], ["H", "2i", 0.3365, 0.6162, 0.0698], ["H", "2i", 0.3835, 0.7955, 0.6287], ["H", "2i", 0.332, 0.0189, 0.1944], ["H", "2i", 0.3511, 0.9211, 0.0375], ["H", "2i", 0.3954, 0.2886, 1.0031], ["H", "2i", 0.4762, 0.3764, 0.5735], ["H", "2i", 0.4844, 0.5634, 0.1962], ["H", "2i", 0.4903, 0.9177, 0.8519], ["B", "2i", 0.3224, 0.0507, 0.6234], ["P", "2i", 0.4469, 0.1653, 0.8019], ["O", "2i", 0.0445, 0.6132, 0.6641], ["O", "2i", 0.1548, 0.8772, 0.8297], ["O", "2i", 0.2925, 0.6331, 0.8526], ["N", "2i", 0.2273, 0.1324, 0.5383], ["S", "2i", 0.1363, 0.701, 0.7968], ["F", "2i", 0.0427, 0.7481, 0.0099], ["F", "2i", 0.037, 0.4937, 0.1293], ["F", "2i", 0.1735, 0.2888, 0.1622]], "relaxed_in": "r²SCAN+rVV10", "starting_structure": "a measured one from the Crystallography Open Database"}, "ground_state": {"method": "r²SCAN+rVV10", "program": "dft", "energy_above_hull_meV_per_atom": 293, "magnetic_order": "none"}, "notes_on_the_results": {"notes": ["Electrons, whose edge lies at the zone-boundary point k = (0, 0, 0.5): 9.90 mₑ at 13° from the normal to the bc plane, 19.3 at 4° from [011] and 96 at 15° from [1−11], with a harmonic mean of 18.4. Their density-of-states mass, with all bands and valleys, is 9.75 mₑ. At the edge's own wavevector, the next band lies 0.20 eV higher. Among the states within 0.1 eV of the edge, that vertical distance falls to about 0.01 eV.", "Holes, whose edge lies at the zone-boundary point k = (0.5, 0, −0.5): 54 mₑ at 6° from a, 200 at 10° from [011] and 450 at 15° from [01−1], with a harmonic mean of 120. Their density-of-states mass, with all bands and valleys, is 16.2 mₑ. At the edge's own wavevector, the next band lies 0.44 eV lower. Among the states within 0.1 eV of the edge, that vertical distance falls to about 0.41 eV.", "The remaining notes are on the crystal's structure and ground state.", "Its volume ends 6% smaller than in the measured structure from which it began. The calculation leaves out thermal and zero-point expansion."], "on_the_method": {"known_error": "We have no test on crystals of molecules or on bands as narrow as its electrons' and holes', whose masses depend strongly on the functional, and whose real carriers often hop as small polarons."}}, "run_times": {"this_property": ["r²SCAN+rVV10 single point with band energies, 5 runs (76 atoms, 18 k-points): from 18 s (bands at 43 k-points) to 1.8 min (bands at 320 k-points) on 16 vCPUs, summing to 5.3 min.", "BoltzTraP2, band interpolation and Boltzmann transport (76 atoms, 4 bands, 149 irreducible k-points): 2 s on 4 vCPUs (Intel Xeon).", "Together these used 84 vCPU-minutes."]}}